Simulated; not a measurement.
{"fragment": "SiH3SiH2SiH2", "formula": "Si3H7", "covered_by": "CO*, 12 in the cell, or 9.6 a nm²", "face": "tetragonal WSi₂(112)", "about": "Part of a network of reactions for the thermal atomic layer deposition of WSi2 on itself. The slab was cut from the crystal at rev-vdW-DF2's lattice (a = 3.226, c = 7.858 Å), and is 8.4 Å thick, with its lowest 57% of atoms held and Si outermost. In rev-vdW-DF2 it had the lowest surface energy of 19 endings of 9 low-index faces that aren't polar, each in its smallest cell, at chemical potentials midway between those of the film's equilibria with its two neighbouring solids. In rev-vdW-DF2's tests of this slab with Cl, CO and an adatom, a finer k-mesh than the energies' moved an energy of adsorption by up to 0.005 eV (0.3%), a wider cell (where the site was the same) by 0.04 eV (2.4%), and more held layers by 0.09 eV (5.5%), where the percentages are of those energies' mean size. Its outer atoms shift off their symmetric places, in patterns that lie within 0.02 eV a cell of one another. The film is taken to be this form of the crystal, though it may grow in another, or be amorphous.", "method": "Plane-wave PAW DFT in our DFT code. rev-vdW-DF2 made the structures and vibrations, from starts that learned potentials proposed, and r²SCAN+rVV10, optB88-vdW and RPBE are single points on those structures. optB88-vdW is close kin to rev-vdW-DF2, so their agreement shows little. RPBE has no dispersion, so it binds large fragments too weakly, to the slab and to each other. A star marks what is adsorbed. Energies are electronic, with no zero-point energy unless they say so. PET-MAD ran with D3 dispersion. The slab is W24Si60, with its lowest 48 atoms held, in a cell of 1.24 nm² by 27.5 Å, with a dipole correction. Its k-mesh is 2×2 shifted for structures and 3×3 for energies, which are extrapolated from a Gaussian smearing of 0.2 eV. Each energy had a search for lower electronic states. rev-vdW-DF2's also tested for a magnet, and the other methods have spin only where it found one. In a bond or a structure the slab's atoms are marked (s) and the layer's (l), and z is from the slab's highest atom under the layer alone. Atoms count as bonded within 1.22 times the sum of their covalent radii plus 0.1 Å, and hollows of different stacking aren't told apart. Wavenumbers are with the slab held still, so by the reduced mass the stretch of a bond to one of its atoms is too low, by up to about half where that atom is much the lighter. The layer is held still too, so the stretch of a heavy atom's bond to one of its light atoms can be several times too low. The layer's copies are spectators, and whatever the equation names is added to them. Every structure has that same count, which stay whole on the slab but are arranged anew, and its energy is taken against the layer alone, as its own search arranged it, which needn't be the lowest way. What is added can squeeze the spectators into the rest of a small cell, which can cost more than on a wide face at this coverage. Only a metal atom that is added, bare or in a complex, may bond to spectators, and not if one of its ligands is their like. Any other bond to one counts as another species, and so as another step. Whether such a layer would form, or last at a process's temperature, isn't tested here.", "the_layer_alone_in_rev-vdW-DF2": {"copies_by_their_bonds": {"C to 2 Si": 5, "C to 1 W": 3, "C to 1 Si and 1 W": 3, "C to 1 Si": 1}, "it_rebuilds_the_face": "It moves atoms of the slab by up to about 1.7 Å."}, "known_errors": ["Against 9 binding energies of H, O and small molecules on Ru, Rh and Ir, derived from measurements, the mean absolute error was 0.33 eV (29% of the mean size) in rev-vdW-DF2, 0.49 (43%) in r²SCAN+rVV10, 0.33 (29%) in optB88-vdW and 0.29 (25%) in RPBE. In rev-vdW-DF2, all of them were too strong. RPBE's error is mostly that of NH₃ and two alkanes, which it binds too weakly or not at all. In rev-vdW-DF2, 7 differences between them of over 0.2 eV (0.61 on average) were 25% off, and 100% had the right sign. So rev-vdW-DF2 missed our pass mark (0.2 eV and 25%, with differences under 50% off and 85% right in sign). Trends between faces are barely tested. No measured case had a halogen, a precursor or a large ligand, or was on Mo or a compound.", "That check is of clean faces. Among spectators only two values were checked, water's binding among O on Ru and CO's barrier to burning among O on Rh (with 0.44 of a layer, against the measured 0.5), and the mean absolute error was 0.18 eV (20% of the mean size) in rev-vdW-DF2, 0.33 (37%) in r²SCAN+rVV10, 0.18 (21%) in optB88-vdW and 0.27 (30%) in RPBE. These are too few for a pass.", "A lower arrangement may exist. A fragment that is no step's reactant has seldom had such a start.", "Of 161 random states and tops on covered faces, a search twice as long from another seed found one lower by over 0.1 eV for 29 (18%), by 1.12 eV at most, and only a higher one for 25. It found one for 1 of the 2 that had none.", "In 14 random cases with no spin in the narrower cells, VASP's r²SCAN+rVV10 gave the saddles' heights over their two ends within 0.008 eV of this program's on average (1.0% of their mean size), and 0.04 eV at worst."], "search": "The learned potential PET-MAD relaxed 124 starts, and then 64 changes to the lowest. Some were set aside, as two spectators came within bonding distance (38 starts); one of the slab's atoms left its site (23 starts); it bonded to a spectator (23 starts); a spectator rose out of contact with the slab (2 starts); it broke up (2 starts). Another learned potential relaxed the lowest again. DFT relaxed 5 of the proposed structures.", "reaction": "3 SiH4(g) → SiH3SiH2SiH2* + 2.5 H2(g)", "its_energy_eV": {"covered": {"r²SCAN+rVV10": -0.65, "optB88-vdW": -0.72, "RPBE": 0.16, "signs": "differ, but only by RPBE's"}, "clean": {"rev-vdW-DF2": -1.07, "r²SCAN+rVV10": -1.11, "optB88-vdW": -1.1, "RPBE": -0.23}}, "rise_from_the_clean_face_eV": {"r²SCAN+rVV10": 0.46, "optB88-vdW": 0.38, "RPBE": 0.39, "signs": "agree"}, "in_rev-vdW-DF2": {"bonded": "Si to 1 Si", "bonded_on_the_clean_face": "Si to 1 Si", "bonds_to_the_slab_Å": {"Si1–Si(s)": [2.37]}, "own_bonds_Å": {"Si1–H2": 1.5, "Si1–H3": 1.5, "Si1–Si4": 2.36, "Si4–H5": 1.5, "Si4–H6": 1.5, "Si4–Si7": 2.35, "Si7–H8": 1.5, "Si7–H9": 1.49, "Si7–H10": 1.49}, "bader_charge_e": 0.3, "bader_charges_e": {"Si1": 1.36, "Si4": 1.29, "Si7": 2.04}, "work_function_eV": {"the_layer_alone": 5.82, "with_it": 5.57}, "wavenumbers_cm-1": "36 40 55 67 92 116 147 255 329 361 389 450 488 506 586 625 672 722 845 876 897 914 920 2123 2129 2143 2146 2148 2167 2193", "to_the_nearest_spectators_Å": ["H6–O(l) 2.89", "H10–O(l) 3.05", "Si1–C(l) 3.32"], "structure_Å": "Si1 0.00 0.00 3.20; H2 1.44 -0.29 3.51; H3 -0.30 1.43 3.52; Si4 -1.44 -1.52 4.29; H5 -0.69 -2.02 5.48; H6 -1.66 -2.69 3.39; Si7 -3.51 -0.63 4.99; H8 -3.95 -1.44 6.17; H9 -3.35 0.79 5.41; H10 -4.53 -0.74 3.91; Si(s) -0.21 -0.17 0.85; O(l) -3.70 -4.53 2.46; O(l) -5.86 0.68 1.56; C(l) 0.20 -2.20 0.72"}, "doubts": ["Some of these results are doubtful; see the notes after them."], "notes_on_the_results": {"doubts": ["SiH3SiH2SiH2*, with the layer, moves an atom of the slab by about 1.98 Å, so it doesn't simply lie on the face as that was cut.", "The layer itself may not last. In rev-vdW-DF2 a structure of it in which one of the slab's atoms left its site lay 1.03 eV lower, and was set aside."]}, "run_times": ["a search for a fragment's layers with the learned potential PET-MAD (140 atoms): 8,206 s on 16 vCPUs (AMD EPYC).", "anneals by molecular dynamics, and relaxations with a learned potential, and not DFT (108 atoms): 87 s on one shared H100.", "relaxations with a learned potential, and not DFT, 2 runs (108 to 118 atoms): 2 s each on one shared H100.", "rev-vdW-DF2 relaxation of a slab in our DFT code, 10 runs (108 to 118 atoms): 245 to 761 s each on 16 vCPUs (AMD EPYC, Intel Xeon).", "rev-vdW-DF2 single point on a slab in our DFT code, with a search for lower electronic states, 6 runs (108 to 118 atoms): 23 to 1,068 s each on 16 vCPUs (AMD EPYC, Intel Xeon).", "a search for a fragment's poses with the learned potential PET-MAD (94 atoms): 412 s on 16 vCPUs (AMD EPYC).", "a search for a fragment's poses among spectators with the learned potential PET-MAD (118 atoms): 789 s on 16 vCPUs (AMD EPYC).", "r²SCAN+rVV10 single point on a slab in our DFT code, with a search for lower electronic states, 3 runs (108 to 118 atoms): 214 to 360 s each on 16 vCPUs (Intel Xeon).", "optB88-vdW single point on a slab in our DFT code, with a search for lower electronic states, 3 runs (108 to 118 atoms): 69 to 154 s each on 16 vCPUs (Intel Xeon).", "RPBE single point on a slab in our DFT code, with a search for lower electronic states, 3 runs (108 to 118 atoms): 48 to 64 s each on 16 vCPUs (AMD EPYC, Intel Xeon).", "rev-vdW-DF2 force constants of an adsorbate by finite differences in our DFT code, 2 runs (118 atoms): 328 to 1,150 s each on 16 vCPUs (AMD EPYC, Intel Xeon)."]}